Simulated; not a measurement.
{"formula": "TlBa2PuO6", "space_group": "C2/m", "property": "Bader charges", "method": {"name": "r²SCAN+U (U = 1 eV on Pu), with Bader's analysis of the density", "program": "our DFT code", "known_error": "In our tests on over 100 crystals, our DFT code's and VASP's mean charges of an element differed by 0.01 e in the median, and by about 0.3 e at most, in perchlorates, where our DFT code's match a calculation with all the electrons."}, "notes": ["A Bader charge is not an oxidation state: in a salt it's usually smaller, and in an alloy it also counts how the atoms share the space.", "Our own script averages the atoms' charges, and gives any maximum of the density on a bond between two like atoms of a non-metal or metalloid to those atoms.", "The values leave out spin–orbit coupling.", "The remaining notes are on the crystal's structure and ground state.", "With spin–orbit coupling a gap in r²SCAN+U is usually too narrow, so it needn't be nearer the real one than the gap without.", "r²SCAN+U can choose the wrong magnetic order, or give one to a crystal that really has none."], "caution": "The crystal's structure or ground state is in some doubt; see the notes after the results.", "structure": {"cell": {"a": 10.807, "b": 6.185, "c": 6.457, "beta": 123.22}, "sites": [["Tl", "2a", 0, 0, 0], ["Ba", "4i", 0.2468, 0, 0.7322], ["Pu", "2d", 0, 0.5, 0.5], ["O", "4i", 0.2982, 0, 0.1867], ["O", "8j", 0.0685, 0.2736, 0.3608]], "relaxed_in": "r²SCAN+U (U = 1 eV on Pu)", "starting_structure": "a calculated one from the Alexandria database"}, "values": {"mean_charges_e": {"Tl": 0.78, "Ba": 1.62, "Pu": 2.69, "O": -1.12}, "mean_basin_volumes_Å3": {"Tl": 25.4, "Ba": 25.4, "Pu": 12.9, "O": 15.2}}, "ground_state": {"method": "r²SCAN+U", "program": "our DFT code", "energy_above_hull_meV_per_atom": 60, "magnetic_order": "antiferromagnetic"}, "notes_on_the_results": {"notes": ["The remaining notes are on the crystal's structure and ground state.", "The ground state's moments on plutonium are the spins alone, without the orbital moments that spin–orbit coupling brings. The real moments on plutonium, and their order, may be quite different, or they may vanish."]}, "run_times": {"this_property": ["Our DFT code, r²SCAN+U single point with Bader charges (20 atoms, 108 k-points, spin-polarised): 22 s on 16 vCPUs (AMD EPYC)."]}}